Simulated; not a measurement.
{"formula": "TiNBr", "space_group": "Pmmn", "property": "self-trapping of a carrier as a small polaron", "of": {"carrier": "hole"}, "method": {"name": "r²SCAN+rVV10 supercell at one k-point, searched from several distortions in PBEsol, with the carrier's self-interaction avoided by taking its energy from an orbital of the distorted, neutral cell and its forces from a run with a twentieth of it, and corrected for the cell's size", "program": "VASP 6.6.1, with our DFT code for the permittivities, and pydefect 0.10.1 for the correction", "known_error": "In 34 cases in oxides and halides, of which only three were free holes, it agreed with measurement on whether a carrier traps itself."}, "notes": ["A starting distortion around a single atom was calculated for Br and N, and for no other element."], "caution": "The crystal's structure or ground state is in some doubt; see the notes after the results.", "structure": {"origin_choice": 2, "cell": {"a": 3.354, "b": 3.913, "c": 8.333}, "sites": [["Ti", "2a", 0.25, 0.25, 0.0903], ["N", "2b", 0.25, 0.75, 0.041], ["Br", "2b", 0.25, 0.75, 0.6718]], "relaxed_in": "r²SCAN+rVV10", "starting_structure": "a measured one from the Crystallography Open Database"}, "values": {"trapping_energy_eV": 0.0}, "ground_state": {"method": "r²SCAN+rVV10", "program": "our DFT code", "energy_above_hull_meV_per_atom": 0, "magnetic_order": "none"}, "notes_on_the_results": {"notes": ["The supercell has 48 atoms, and its images lie 10.3 Å apart. In that cell, at one mean-value k-point, away from Γ, VASP relaxed four starting distortions with PBEsol, and then with r²SCAN+rVV10 the two lowest that stayed localised and the likeliest that didn't. In r²SCAN+rVV10, at that k-point, the undistorted cell's highest filled orbital is 76% on N and 24% on Ti, counting only what lies within spheres about the atoms.", "No self-trapped hole was found. Held on a pair of Br that were 3.35 Å apart, it costs 0.37 eV more than a free hole at the valence-band top, and is on the verge of spreading out. So the trapping energy is given as 0. A large polaron, wider than the cell, isn't ruled out.", "The remaining notes are on the crystal's structure and ground state.", "At its size, the gap in r²SCAN+rVV10 is typically 20 to 40% too narrow, by our tests, and can be under half the real one."]}, "run_times": {"this_property": ["Our DFT code, r²SCAN single point, 2 runs (6 atoms): 5 s (336 k-points) and 7 s (80 k-points) on 4 vCPUs.", "Our DFT code, r²SCAN single point with band energies, 2 runs (6 atoms, 210 k-points): 4 s (bands at 12 k-points) and 13 s (bands at 219 k-points) on 4 vCPUs.", "Our DFT code, r²SCAN DFPT Γ-point phonons, permittivity and Born charges with their ground state (6 atoms, 210 k-points, 1,666-point k-mesh for the density and further k-points of its own for the field's response): 2.3 min on 16 vCPUs (Intel Xeon).", "pydefect, finite-size charge corrections, 5 runs: 2 to 5 s each on 4 vCPUs, summing to 17 s."]}}